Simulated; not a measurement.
{"fragment": "Rh(EtCp)(chd)", "formula": "RhC13H17", "covered_by": "H*, 20 in the cell, or 11.2 a nm²", "abbreviations": {"EtCp": "ethylcyclopentadienyl, C7H9", "chd": "1,3-cyclohexadiene, C6H8"}, "face": "Rh(211)", "about": "Part of a network of reactions for the thermal atomic layer deposition of Rh on itself. The slab was cut from the crystal at rev-vdW-DF2's lattice (a = 3.811 Å), and is 8.4 Å thick, with its lowest 50% of atoms held. It has (111) terraces three atoms wide, between (100) steps. In rev-vdW-DF2's tests of this slab with Cl, CO and an adatom, a finer k-mesh than the energies' moved an energy of adsorption by up to 0.02 eV (1.3%), a wider cell (where the site was the same) by 0.006 eV (0.4%), and more held layers by 0.03 eV (1.7%), where the percentages are of those energies' mean size. The clean slab has no moment in rev-vdW-DF2, but r²SCAN+rVV10 has a magnetic state that is 2 meV an atom lower, which isn't used.", "method": "Plane-wave PAW DFT in our DFT code. rev-vdW-DF2 made the structures and vibrations, from starts that learned potentials proposed, and r²SCAN+rVV10, optB88-vdW and RPBE are single points on those structures. optB88-vdW is close kin to rev-vdW-DF2, so their agreement shows little. RPBE has no dispersion, so it binds large fragments too weakly, to the slab and to each other. A star marks what is adsorbed. Energies are electronic, with no zero-point energy unless they say so. PET-MAD ran with D3 dispersion. The slab is Rh120, with its lowest 60 atoms held, in a cell of 1.78 nm² by 27.5 Å, with a dipole correction. Its k-mesh is 2×2 shifted for structures and 2×2 shifted for energies, which are extrapolated from a Gaussian smearing of 0.2 eV. Each energy had a search for lower electronic states. rev-vdW-DF2's also tested for a magnet, and the other methods have spin only where it found one. In a bond or a structure the slab's atoms are marked (s) and the layer's (l), and z is from the slab's highest atom under the layer alone. Atoms count as bonded within 1.22 times the sum of their covalent radii plus 0.1 Å, and hollows of different stacking aren't told apart. Wavenumbers are with the slab held still, so by the reduced mass the stretch of a bond to one of its atoms is too low, by up to about half where that atom is much the lighter. The layer is held still too, so the stretch of a heavy atom's bond to one of its light atoms can be several times too low. The layer's copies are spectators, and whatever the equation names is added to them. Every structure has that same count, which stay whole on the slab but are arranged anew, and its energy is taken against the layer alone, as its own search arranged it, which needn't be the lowest way. What is added can squeeze the spectators into the rest of a small cell, which can cost more than on a wide face at this coverage. Only a metal atom that is added, bare or in a complex, may bond to spectators, and not if one of its ligands is their like. Any other bond to one counts as another species, and so as another step. Whether such a layer would form, or last at a process's temperature, isn't tested here.", "the_layer_alone_in_rev-vdW-DF2": {"copies_by_their_bonds": {"H to 2 Rh": 10, "H to 3 Rh": 10}}, "known_errors": ["Against 9 binding energies of H, O and small molecules on Ru, Rh and Ir, derived from measurements, the mean absolute error was 0.33 eV (29% of the mean size) in rev-vdW-DF2, 0.49 (43%) in r²SCAN+rVV10, 0.33 (29%) in optB88-vdW and 0.29 (25%) in RPBE. In rev-vdW-DF2, all of them were too strong. RPBE's error is mostly that of NH₃ and two alkanes, which it binds too weakly or not at all. In rev-vdW-DF2, 7 differences between them of over 0.2 eV (0.61 on average) were 25% off, and 100% had the right sign. So rev-vdW-DF2 missed our pass mark (0.2 eV and 25%, with differences under 50% off and 85% right in sign). Trends between faces are barely tested. No measured case had a halogen, a precursor or a large ligand, or was on Mo or a compound.", "In all 26 whole reactions that were checked against tabulated enthalpies (of metal halides, carbonyls and RuO₄), all four methods put the way from the gaseous precursor to the film too far uphill, by a mean 1.6 to 1.9 eV a molecule (47% to 57% of the mean size). Their spread doesn't show this error, and how it's shared among the steps is unknown.", "That check is of clean faces. Among spectators only two values were checked, water's binding among O on Ru and CO's barrier to burning among O on Rh (with 0.44 of a layer, against the measured 0.5), and the mean absolute error was 0.18 eV (20% of the mean size) in rev-vdW-DF2, 0.33 (37%) in r²SCAN+rVV10, 0.18 (21%) in optB88-vdW and 0.27 (30%) in RPBE. These are too few for a pass.", "A lower arrangement may exist. A fragment that is no step's reactant has seldom had such a start.", "Of 161 random states and tops on covered faces, a search twice as long from another seed found one lower by over 0.1 eV for 29 (18%), by 1.12 eV at most, and only a higher one for 25. It found one for 1 of the 2 that had none.", "In 14 random cases with no spin in the narrower cells, VASP's r²SCAN+rVV10 gave the saddles' heights over their two ends within 0.008 eV of this program's on average (1.0% of their mean size), and 0.04 eV at worst."], "search": "The learned potential PET-MAD relaxed 56 starts, and then 32 changes to the lowest. The starts brought the free molecule down onto the layer or into a hole in it, or took its poses from the clean face, so a lower form may lie behind a barrier. Some were set aside, as it broke up (2 starts). Another learned potential relaxed the lowest again. DFT relaxed 8 of the proposed structures. The given state is from one that was taken from the path of a step.", "reaction": "Rh(EtCp)(chd)(g) → Rh(EtCp)(chd)*", "its_energy_eV": {"covered": {"rev-vdW-DF2": -3.15, "r²SCAN+rVV10": -3.92, "optB88-vdW": -2.94, "RPBE": 0.19, "range": "4.11 eV, 161% of their mean size (0.98 eV without RPBE)", "signs": "differ, but only by RPBE's"}, "clean": {"rev-vdW-DF2": -3.63, "r²SCAN+rVV10": -4.24, "optB88-vdW": -3.56, "RPBE": -0.45}}, "rise_from_the_clean_face_eV": {"rev-vdW-DF2": 0.47, "r²SCAN+rVV10": 0.32, "optB88-vdW": 0.62, "RPBE": 0.63, "range": "0.31 eV, 61% of their mean size (0.30 eV without RPBE)", "signs": "agree"}, "entrance": "PET-MAD pressed the molecule through the layer onto the slab and lifted it off in several ways, and DFT relaxed only the highest point of the lowest one or two, with the height of its centre held and springs that keep its bonds from stretching far, which can raise it. A point whose layer then moved by over 0.8 Å is passed over, so the easiest way in may be lower. It lay 3.1 Å from the slab, and at -0.63 eV against the free molecule in rev-vdW-DF2. So no clear barrier over the gas was seen, but the potential may hide one further in.", "in_rev-vdW-DF2": {"bonded": "Rh to 5 Rh; C to 1 Rh (×6); C to 2 Rh; H to 1 Rh", "bonded_on_the_clean_face": "Rh to 5 Rh; C to 1 Rh (×4); C to 2 Rh", "bonds_to_the_slab_Å": {"Rh1–Rh(s)": [2.57, 2.64, 2.65, 2.67, 2.82], "C9–Rh(s)": [2.25], "C10–Rh(s)": [2.18], "C12–Rh(s)": [2.18], "C16–Rh(s)": [2.26], "C18–Rh(s)": [2.19], "C20–Rh(s)": [2.26, 2.4], "H21–Rh(s)": [1.94], "C22–Rh(s)": [2.17]}, "own_bonds_Å": {"C2–C6": 1.53, "C6–C9": 1.52, "C9–C10": 1.49, "C10–C12": 1.43, "Rh1–C14": 2.13, "C12–C14": 1.47, "C9–C16": 1.44, "C14–C16": 1.47, "C18–C20": 1.46, "C20–C22": 1.43, "C22–C24": 1.51, "C24–C27": 1.53, "Rh1–C30": 2.14, "C18–C30": 1.48, "C27–C30": 1.53}, "bader_charge_e": -0.04, "bader_charges_e": {"Rh1": 0.22, "C2": 0.03, "C6": 0.05, "C9": -0.07, "C10": -0.1, "C12": -0.09, "C14": -0.09, "C16": -0.1, "C18": -0.07, "C20": -0.14, "C22": -0.06, "C24": 0.06, "C27": 0.02, "C30": -0.09}, "work_function_eV": {"the_layer_alone": 5.7, "with_it": 4.4}, "wavenumbers_cm-1": "45 84 91 107 112 122 141 152 165 169 188 199 219 235 244 295 298 343 351 362 398 435 498 521 556 570 597 609 681 743 755 758 773 781 820 830 851 864 869 884 893 907 931 956 967 984 1004 1010 1031 1035 1054 1059 1111 1124 1135 1162 1189 1192 1238 1252 1259 1276 1283 1303 1317 1322 1338 1343 1360 1382 1386 1394 1411 1418 1441 1448 2558 2766 2879 2881 2901 2937 2951 2965 2970 2994 2996 3014 3021 3052 3072 3093 3106", "to_the_nearest_spectators_Å": ["H4–H(l) 2.21", "H21–H(l) 2.29", "C22–H(l) 2.37"], "structure_Å": "Rh1 0.00 0.00 0.77; C2 -3.77 -3.38 3.16; H3 -4.61 -4.05 3.36; H4 -3.03 -3.94 2.55; H5 -3.29 -3.12 4.11; C6 -4.26 -2.13 2.43; H7 -4.87 -2.42 1.56; H8 -4.94 -1.57 3.09; C9 -3.17 -1.16 2.01; C10 -3.46 0.29 1.89; H11 -4.48 0.68 1.98; C12 -2.29 1.03 2.23; H13 -2.27 2.07 2.58; C14 -1.21 0.08 2.52; H15 -0.49 0.30 3.32; C16 -1.78 -1.26 2.37; H17 -1.33 -2.16 2.80; C18 2.35 -1.88 1.52; H19 1.96 -2.90 1.65; C20 3.80 -1.76 1.68; H21 4.35 -2.75 1.81; C22 4.42 -0.62 2.27; H23 5.46 -0.75 2.61; C24 3.57 0.28 3.13; H25 4.05 1.26 3.26; H26 3.53 -0.19 4.13; C27 2.15 0.47 2.59; H28 2.22 1.22 1.77; H29 1.52 0.93 3.36; C30 1.49 -0.82 2.08; H31 0.84 -1.28 2.84; Rh(s) -0.33 1.44 -1.46; Rh(s) 0.22 -1.18 -1.50; Rh(s) 2.08 0.58 -0.77; Rh(s) -2.53 1.03 0.06; Rh(s) -2.00 -1.61 0.14; Rh(s) 2.59 -2.02 -0.65; Rh(s) 4.52 -0.29 0.13; Rh(s) 5.04 -2.96 0.00; H(l) -3.19 -4.62 0.45; H(l) 5.93 -4.15 0.93; H(l) 4.90 1.24 0.87"}, "notes": ["Rh(EtCp)(chd)* is bound differently on the clean face (Rh to 5 Rh; C to 1 Rh (×4); C to 2 Rh), so the two faces' values are of unlike states."], "doubts": ["Some of these results are doubtful; see the notes after them."], "notes_on_the_results": {"doubts": ["Rh(EtCp)(chd)* has a ring that lies on the surface, and holds its Rh by only one carbon, so it's well on the way to splitting.", "Rh(EtCp)(chd)* on the clean face has a ring that lies on the slab, and holds its Rh by only one carbon, so it's well on the way to splitting."]}, "run_times": ["a search for a fragment's layers with the learned potential PET-MAD (162 atoms): 3,652 s on 16 vCPUs (AMD EPYC).", "anneals by molecular dynamics, and relaxations with a learned potential, and not DFT (140 atoms): 106 s on one shared H100.", "relaxations with a learned potential, and not DFT, 2 runs (140 to 171 atoms): 1 to 2 s each on one shared H100.", "rev-vdW-DF2 relaxation of a slab in our DFT code, 12 runs (140 to 171 atoms): 114 to 1,470 s each on 16 vCPUs (AMD EPYC, AMD EPYC 9755, Intel Xeon).", "rev-vdW-DF2 single point on a slab in our DFT code, with a search for lower electronic states, 7 runs (140 to 171 atoms): 77 to 1,601 s each on 16 vCPUs (AMD EPYC, AMD EPYC 9755, Intel Xeon).", "a search for a fragment's poses with the learned potential PET-MAD (151 atoms): 2,870 s on 16 vCPUs (Intel Xeon).", "a search for a fragment's poses among spectators with the learned potential PET-MAD (171 atoms): 1,984 s on 16 vCPUs (AMD EPYC).", "r²SCAN+rVV10 single point on a slab in our DFT code, with a search for lower electronic states, 4 runs (140 to 171 atoms): 224 to 822 s each on 16 vCPUs (AMD EPYC, AMD EPYC 9755, Intel Xeon).", "optB88-vdW single point on a slab in our DFT code, with a search for lower electronic states, 4 runs (140 to 171 atoms): 86 to 277 s each on 16 vCPUs (AMD EPYC, AMD EPYC 9755, Intel Xeon).", "RPBE single point on a slab in our DFT code, with a search for lower electronic states, 4 runs (140 to 171 atoms): 63 to 211 s each on 16 vCPUs (AMD EPYC, AMD EPYC 9755, Intel Xeon).", "rev-vdW-DF2 force constants of an adsorbate by finite differences in our DFT code, 6 runs (171 atoms): 3,652 to 5,244 s each on 16 vCPUs (AMD EPYC 9755).", "rev-vdW-DF2 relaxation with a molecule's height held in our DFT code, with the learned potential PET-MAD choosing the steps, 2 runs (171 atoms): 640 to 932 s each on 16 vCPUs (AMD EPYC)."]}